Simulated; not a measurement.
{"formula": "LaSn2S4", "space_group": "Cmcm", "property": "orbital make-up of the electronic states", "method": {"name": "r²SCAN+rVV10, with Löwdin's projections of the states", "program": "our DFT code", "known_error": "In our tests on 61 crystals, our DFT code and VASP agreed within 0.05 eV on a centre and 1 point on a share nine times in ten, but another choice of orbitals often changes a share by 10 to 60% of itself, and typically moves a centre by 0.1 eV, or by 0.3 for an early metal's d and 0.7 for a metal's p."}, "notes": ["Our DFT code projects the states on free atoms' orbitals, made orthogonal by Löwdin's method, and our own script averages over energy, so counts and shares are approximate.", "A shell's centre is the mean energy of the middle 80% of its filled states, over all its element's atoms, and its marks are the means around their 10% and 90% points. Its count includes its share of the bonds, so a formally empty shell has one too.", "Energies are from the Fermi level, and states are counted down to −12 eV, or −17 for La 5d, Sn 5s, Sn 5p and S 3p. A shell may have gaps between its marks, so its centre is a mean and needn't be a level. Weight in a distant band can pull a mark far out, and the centre too.", "Densities of states are of both spins, and are converged to about 5%, except beside narrow peaks and in dips. Those at the Fermi level are averaged over about 0.1 eV, so beside a steep edge they take in its tail.", "The rest of the states lies in shells that aren't named, such as most elements' outer s, or in no orbital, as between the atoms. Most metals' empty p shells aren't projected on, so their neighbours' counts and shares take in part of that weight.", "The d shell of La is wide enough to take in part of the neighbours' states, so its weight in the filled states and at the Fermi level can be too high.", "The f shell of La is empty in the free atom, so its count is mixed in from other states, and its weight in the filled states and at the Fermi level depends much on the projection.", "These states are calculated without spin–orbit coupling, which would split Sn 5p."], "structure": {"cell": {"a": 3.976, "b": 12.841, "c": 13.305}, "sites": [["La", "4c", 0, 0.1134, 0.25], ["Sn", "8f", 0, 0.3686, 0.0644], ["S", "4a", 0, 0, 0], ["S", "4c", 0, 0.4544, 0.25], ["S", "8f", 0, 0.2767, 0.6216]], "relaxed_in": "r²SCAN+rVV10", "starting_structure": "a calculated one from the Alexandria database"}, "values": {"filled_shells": {"La 5d": {"electrons_per_atom": 1.7, "centre_eV": null, "lower_mark_eV": null, "upper_mark_eV": -1.2}, "La 4f": {"electrons_per_atom": 0.2, "centre_eV": -2.35, "lower_mark_eV": -4.3, "upper_mark_eV": -0.3}, "Sn 5s": {"electrons_per_atom": 1.7, "centre_eV": -5.94, "lower_mark_eV": -10.7, "upper_mark_eV": -0.4}, "Sn 5p": {"electrons_per_atom": 1.7, "centre_eV": null, "lower_mark_eV": null, "upper_mark_eV": -2.5}, "S 3p": {"electrons_per_atom": 4.6, "centre_eV": -3.32, "lower_mark_eV": -6.0, "upper_mark_eV": -1.6}}, "states_at_the_fermi_level_per_eV_per_atom": 0.43, "mean_states_per_eV_per_atom_in_ranges_from_the_fermi_level": {"−1.5 to 0 eV": 0.26, "−0.3 to 0 eV": 0.38, "0 to 0.3 eV": 0.37, "0 to 1.5 eV": 0.12}, "shares_at_the_fermi_level_percent": {"S 3p": 46, "Sn 5s": 32, "La 5d": 7, "Sn 5p": 7, "La 4f": 3, "the rest": 5}, "states_at_the_fermi_level_per_eV_per_atom_of_its_element": {"La 5d": 0.22, "La 4f": 0.098, "Sn 5s": 0.47, "Sn 5p": 0.097, "S 3p": 0.34}}, "ground_state": {"method": "r²SCAN+rVV10", "program": "our DFT code", "energy_above_hull_meV_per_atom": 126, "magnetic_order": "none"}, "notes_on_the_results": {"notes": ["Part of La 5d lies far down, among the s bands, which pull its lower mark down to −12.5 eV, and can pull its centre too, which comes out at −4.26 eV, so neither is given as a value.", "Part of Sn 5p lies far down, among the s bands, which pull its lower mark down to −13.4 eV, and can pull its centre too, which comes out at −5.74 eV, so neither is given as a value.", "Within 1.5 eV of the Fermi level the density of states, per eV and atom and averaged over about 0.1 eV, is highest (0.45) at +0.05 eV. It stays above half of that from −0.93 to +0.28 eV. Within 1.5 eV of the Fermi level it is lowest (0.002) at +0.80 eV."]}, "run_times": {"this_property": ["Our DFT code, r²SCAN+rVV10 single point with density of states (14 atoms, 243 k-points, 1,445-point k-mesh for the density of states): 1.7 min on 16 vCPUs (Intel Xeon)."]}}